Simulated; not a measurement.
{"formula": "TmAlCO", "space_group": "P6_3mc", "property": "relaxed structure and formation energy", "method": {"name": "r²SCAN", "program": "our DFT code", "known_error": "On compounds of trivalent lanthanides with 4f in the core in our tests, it missed measured volumes by 1.5% and five formation enthalpies by 0.1 eV per atom on average. Its competing phases and elements may have used any of our builds. Put on one zero, their energies agreed within 0.13 meV per atom in nine of ten, but about one magnetic run in fifty ended in another state."}, "notes": ["A learned potential took the relaxation's first steps, and DFT finished it. No distortion of lower symmetry was looked for, except any that an order of spins or orbitals brings, so the crystal may be unstable against one.", "The hull is built from a list of measured and predicted phases of these elements, in the same method. Most of those were relaxed by a learned potential and then loosely by DFT, which in a few left the potential's cell as it was.", "Our list of phases has no other structure of this formula, so none was compared.", "Tm is calculated as trivalent, with its 4f electrons held in the core, so their moment and levels are left out. Its PAW file is pslibrary's, regenerated with an added f projector that was set by agreement with VASP.", "Holding 4f in the core leaves false steps in formation energy from one lanthanide to the next. In our tests against measurement, and relative to La₂O₃, the sesquioxides in plain r²SCAN are bound too weakly by 0.4 eV for each Pr, 0.25 for Nd and 0.1 for Sm, and too strongly by up to 0.1 for Tb to Er and 0.2 for Tm. Gd's and Lu's, with 4f in the valence, are 0.15 and 0.2 too weak on that scale. The steps are smaller in alloys. The energy above the hull mostly cancels these steps. A frozen 4f shell overstates the lanthanides' contraction. In our r²SCAN tests against measured cells, insulators' volumes were typically 2% too large with Pr or Nd and 1 to 2% too small with Dy to Tm, against 0.5% too large with Y, La or Lu. Tm's empty 4f level may really lie below the conduction band, and narrow the gap.", "The gap in r²SCAN is typically 20 to 30% too narrow, by our tests."], "structure": {"cell": {"a": 3.386, "c": 10.352}, "sites": [["Tm", "2b", "1/3", "2/3", 0], ["Al", "2a", 0, 0, 0.22], ["C", "2b", "1/3", "2/3", 0.6474], ["O", "2a", 0, 0, 0.3941]], "relaxed_in": "r²SCAN", "before_relaxation": {"source": "a calculated one, made by putting other elements into a structure from the Materials Project or the Crystallography Open Database and relaxing it with the learned potential PET-OMat", "space_group": "P6_3mc", "cell": {"a": 3.404, "c": 10.433}, "sites": [["Tm", "2b", "1/3", "2/3", 0], ["Al", "2a", 0, 0, 0.2184], ["C", "2b", "1/3", "2/3", 0.6454], ["O", "2a", 0, 0, 0.3928]]}}, "values": {"formation_energy_eV_per_atom": -1.938, "energy_above_hull_meV_per_atom": 15, "band_gap_eV": 1.77, "gap_is_direct": false, "least_direct_gap_eV": 2.69, "density_g_per_cm3": 7.24, "volume_Å3_per_atom": 12.85, "magnetic_order_without_4f_moments": "none", "dimensions_of_bonding": 3, "is_polar": true, "nearest_neighbours_Å": {"Al–O": 1.8, "Al–C": 2.09, "Tm–O": 2.24}, "neighbours": {"Tm": "3 O at 2.24 Å, 3 C at 2.48 Å and 3 Al at 3.00 Å [TmO₃C₃ octahedron, angles 86 to 98°]", "Al": "1 O at 1.80 Å, 3 C at 2.09 Å and 3 Tm at 3.00 Å [AlOC₃ tetrahedron]", "C": "3 Al at 2.09 Å and 3 Tm at 2.48 Å", "O": "1 Al at 1.80 Å and 3 Tm at 2.24 Å"}, "shortest_distances_of_other_pairs_Å": {"Tm–Tm": 3.39, "Al–Al": 3.39}, "lowest_mixture_of_other_formulas": [{"formula": "TmAl3C3", "space_group": "P6_3/mmc", "share_of_atoms": 0.583, "formation_energy_eV_per_atom": -0.481, "structure_is_from": "the Materials Project"}, {"formula": "Tm2O3", "space_group": "Ia-3", "share_of_atoms": 0.417, "formation_energy_eV_per_atom": -4.015, "structure_is_from": "the Materials Project"}], "energy_above_that_mixture_meV_per_atom": 15}, "notes_on_the_results": {"notes": ["Through its 3 C and 3 O, Tm shares edges with 6 Tm and 3 Al, and corners with 6 Al. Through its 3 C and 1 O, Al shares edges with 3 Tm, and corners with 6 Tm and 6 Al (Al–C–Al 108°).", "The formation energy is relative to hcp Tm (taken without spin, though weak 5d moments would lower that metal by about 25 meV per atom in r²SCAN with 4f frozen), fcc Al, graphite and O₂ molecules.", "No moments survive from a start with parallel spins.", "The band gap is indirect, from Γ to M. The least direct gap lies at M."]}, "run_times": {"relaxation_and_ground_state": ["Our DFT code, r²SCAN single point, 2 runs (8 atoms): 7 s (484 k-points) and 12 s (147 k-points, spin-polarised) on 4 vCPUs.", "Our DFT code, r²SCAN relaxation (8 atoms, 147 k-points, 6 steps): 11 s on 4 vCPUs (Intel Xeon 6975P-C).", "Our DFT code, r²SCAN single point with band energies, 2 runs (8 atoms, 147 k-points): 4 s (bands at 8 k-points) and 7 s (bands at 58 k-points) on 4 vCPUs (AMD EPYC 9R45).", "Together these used 2.7 vCPU-minutes."]}}